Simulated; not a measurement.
{"formula": "Ni4Rh", "space_group": "I4/mmm", "property": "magnetic moments under pressure", "method": {"name": "r²SCAN, from cells of slightly less and more volume with the shape and atoms relaxed, at 0 K", "program": "dft", "known_error": "In our tests of r²SCAN on three strongly magnetic metals, the net moment's fall with pressure was within 12% of the measured one in two of them, but three times too small in YFe₂, and in 29 crystals whose d ln m/d ln V was 1 or more, another meta-GGA found no magnetic order in half, and typically differed by a factor of two in the rest."}, "notes": ["The remaining notes are on the crystal's structure and ground state.", "r²SCAN can give a metal moments that are too large, or that the real one lacks, and can choose the wrong order."], "caution": "The crystal's structure or ground state is in some doubt; see the notes after the results.", "values": {"log_moment_slope_with_log_volume": 0.7, "hydrostatic_bulk_modulus_GPa": 224}, "structure": {"cell": {"a": 2.545, "c": 17.491}, "sites": [["Ni", "4e", 0, 0, 0.2025], ["Ni", "4e", 0, 0, 0.394], ["Rh", "2a", 0, 0, 0]], "relaxed_in": "r²SCAN", "starting_structure": "a calculated one from the Alexandria database"}, "ground_state": {"method": "r²SCAN", "program": "dft", "energy_above_hull_meV_per_atom": 30, "magnetic_order": "ferromagnetic"}, "notes_on_the_results": {"notes": ["With 2% less and more volume (steps of 0.02 in ln V), and the shape and atoms relaxed, in the same magnetic order, the pressure changes by +4.69 and −4.25 GPa, which is a bulk modulus of 224 GPa. Each 1% of volume changes a by 0.31% and c by 0.37%.", "The integral of the spin density's size, which is 0.95 μB per atom, changes by −1.41% when squeezed and by +1.38% when stretched, so d ln m/d ln V is 0.70. The net moment changes by −0.042 and +0.040 μB per formula unit.", "The remaining notes are on the crystal's structure and ground state.", "The crystal lies 30 meV per atom above another structure of this formula, one from Alexandria in space group I4/m.", "The ground state leaves out spin–orbit coupling, which is strong on Rh, and can change or remove the moments, and with them the order and any gap."]}, "run_times": {"this_property": ["r²SCAN relaxation in a fixed cell, 7 runs (5 atoms, 1,600 k-points, spin-polarised): from 5 s (1 step) to 26 s (3 steps) on 16 vCPUs, summing to 95 s."]}}